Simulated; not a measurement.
{"material": "amorphous SiO₂/largely crystalline HfO₂ with an oxide layer of 50% Al and 50% Lu", "family": "dipole layers between amorphous silica and largely crystalline hafnia", "design": {"dopant": "Al", "codopant": "Lu", "share": 50}, "added_cations_1e14_per_cm2": {"Al": 3.63, "Lu": 3.63}, "method": "Learned potentials made this structure. NEP89 quenched the two films, and PET-MAD relaxed them, and then, with every mass set to 25 u, melted the middle of the stack at 5000 K, held it at 3200 K for 4.5 ps, cooled it to 1400 K in 9 ps and then to 100 K, and relaxed it. r²SCAN at 500 eV (PAW, Γ point, dipole correction) then relaxed it for up to 12 steps, towards 0.12 eV/Å. Atoms tagged 0 stayed where the potentials put them, and those tagged 2 moved as one body. The undoped stacks' and crystalline oxides' values were calculated beforehand in the DFT code, with the same PAW files. A threshold shift is the vacuum step of a blank, which is the same stack with a layer of HfO₂, less this stack's.", "check_against_measurements": "This method missed its check: for six elements, differences between mean shifts were 0.32 V off, where 0.25 was allowed and predicting no change gives 0.44. That supports a large change's direction, and not its size. The other quantities are unchecked. Measured with Al alone, in other stacks: +40 mV for each 10¹⁴/cm² (Suarez-Segovia et al., IEEE Electron Device Letters), and +0.12 V for 0.56 nm of its oxide (Zheng et al., IEEE Transactions on Electron Devices, 2022). No measured shift was compared for Lu.", "limits": "There is no silicon channel, gate metal or fixed charge, and the layer was put at the interface by hand. The potentials have no explicit long-range electrostatics. PET-MAD's energies favour large dipoles more than r²SCAN's do, so it probably exaggerates differences between layers. The slab's free faces can set its gap. The melt's height is fixed by an assumed volume for each oxide, which the added thickness mostly repeats.", "note": "This is one small glass. Its step scatters from glass to glass by 0.6 to 1.2 V, depending on the layer, so only the mean of many is a prediction. A state's shares are as the DFT code divides it among the atoms, and another division would give other shares.", "zero_of_the_shifts": "The blank only adds HfO₂ to HfO₂, which should shift nothing, yet its vacuum step lies 0.26 ± 0.05 V from that of the stack with no layer, for an unknown cause. So the zero of these shifts is unsure by about that much, and those from the blank were mostly more negative than the measured ones. This layer's mean shift is negative from the blank and positive from the stack with no layer, so the calculation doesn't show which way it moves a threshold.", "threshold_shift_of_all_cells_V": {"mean": -0.135, "standard_error": 0.084, "cells": 128, "mean_from_the_stack_with_no_layer": 0.13}, "r2SCAN": {"vacuum_step_hafnia_less_silica_eV": -0.446, "slab_gap_eV": 4.007, "highest_filled_state_shares": {"O": 0.9, "Si": 0.0, "Hf": 0.04, "Al": 0.0, "Lu": 0.06}, "lowest_empty_state_shares": {"O": 0.4, "Si": 0.0, "Hf": 0.6, "Al": 0.0, "Lu": 0.0}, "threshold_shift_V": -0.328, "largest_force_left_eV_per_angstrom": 0.105, "dopants": {"Al": {"effective_coordination_number": 3.93, "oxygen_bond_angstrom": 1.79, "share_of_its_oxygens_on_Si": 0.62, "share_of_its_oxygens_on_Hf": 0.31}, "Lu": {"effective_coordination_number": 5.9, "oxygen_bond_angstrom": 2.242, "share_of_its_oxygens_on_Si": 0.45, "share_of_its_oxygens_on_Hf": 0.5}}, "Si_O_Si_bridges": 41, "oxygens_on_one_Si": 13, "O_O_bonds": 0}, "structure_from_the_learned_potentials": {"cell_angstrom": [10.5, 10.5, 29.0], "elements": "O O O O O O Si O O O O Si O Si O O O O O O Si Si O O O Si O O Si Si O O Si O O O Si Si O O O Si O Si O Si O O O O O Si Si Si O O Si Si O Si O Si O Si O O O Si O O O Si O O O Hf O O O Hf Hf Hf O O O Hf Hf O O O O O O O O O O O Hf O O Hf O Hf O Hf O O Hf Hf O O Hf O O Hf Hf Hf O O O O O Hf Hf Hf O O O O O O Hf O O O Hf Hf O O Hf Hf O O O Al O Al O Al Lu Lu O O Al O O O O O O Lu O Lu", "tags": "10001101011011010100010001101011110100110100101110011000110110110010001012112222121121221212222111111221211221212112211222212111121221121112221211111111111111111111", "positions_angstrom": [[8.653, 2.984, 13.957], [0.661, 9.747, 8.316], [6.392, 0.08, 6.052], [7.056, 6.276, 7.941], [9.386, 1.154, 12.187], [6.514, 4.52, 9.807], [3.548, 4.322, 8.563], [3.568, 0.816, 11.874], [1.014, 5.761, 5.693], [2.434, 8.91, 10.659], [3.166, 6.081, 13.374], [2.032, 4.522, 5.992], [5.609, 6.214, 11.645], [6.67, 9.252, 10.146], [0.21, 8.219, 6.198], [8.69, 2.08, 9.622], [8.786, 9.761, 7.041], [3.916, 5.298, 9.784], [6.623, 9.384, 8.466], [3.448, 2.837, 9.21], [7.683, 5.137, 8.872], [3.743, 7.507, 13.866], [4.848, 4.446, 7.594], [6.923, 8.059, 6.116], [3.56, 4.6, 5.34], [10.272, 6.309, 9.664], [4.789, 3.735, 11.744], [0.083, 6.417, 8.105], [1.655, 10.035, 9.551], [8.781, 2.547, 8.066], [7.319, 7.973, 10.854], [2.027, 3.384, 11.646], [3.861, 9.763, 11.584], [3.75, 8.784, 12.836], [0.452, 0.403, 5.938], [9.964, 3.542, 11.788], [10.4, 6.648, 6.495], [6.131, 1.59, 6.619], [0.81, 5.245, 10.258], [0.399, 6.851, 15.0], [1.228, 3.154, 5.543], [0.824, 4.395, 11.623], [7.602, 1.926, 7.178], [0.953, 1.858, 6.504], [0.041, 7.742, 10.352], [5.069, 4.354, 5.987], [8.746, 5.81, 9.943], [5.11, 9.468, 10.631], [7.199, 2.417, 11.863], [2.431, 1.623, 7.114], [10.278, 2.245, 7.558], [9.916, 2.46, 13.016], [8.212, 1.422, 11.054], [3.51, 1.493, 8.306], [5.62, 2.829, 5.667], [5.017, 1.381, 7.772], [10.422, 6.846, 13.458], [7.23, 3.311, 13.224], [8.871, 6.285, 6.008], [5.21, 4.947, 10.749], [0.571, 10.258, 10.772], [7.275, 6.494, 6.35], [8.919, 6.883, 12.911], [0.822, 8.726, 11.353], [2.263, 4.556, 7.604], [8.531, 4.134, 7.934], [7.489, 0.055, 10.666], [10.399, 9.663, 6.871], [6.222, 5.468, 5.595], [3.064, 0.186, 9.115], [0.721, 8.2, 12.833], [7.186, 9.444, 6.93], [0.511, 1.26, 20.021], [4.08, 10.149, 23.647], [9.042, 9.449, 18.547], [9.481, 7.753, 19.518], [9.317, 2.503, 21.646], [7.577, 7.709, 23.602], [7.582, 10.152, 23.65], [5.828, 3.75, 23.23], [6.021, 2.696, 19.55], [7.579, 1.092, 22.125], [7.281, 9.197, 16.238], [7.598, 1.353, 19.874], [4.078, 2.456, 23.597], [0.497, 10.409, 18.243], [4.083, 6.337, 22.124], [9.33, 10.473, 21.836], [0.521, 3.74, 19.735], [4.077, 4.9, 23.655], [0.65, 6.48, 19.98], [2.323, 2.496, 21.644], [0.583, 4.896, 23.66], [9.325, 7.75, 21.644], [5.832, 10.474, 21.832], [9.646, 1.38, 17.765], [7.672, 3.925, 19.779], [9.307, 3.926, 17.944], [2.195, 2.548, 19.544], [7.531, 6.89, 19.93], [2.651, 4.244, 18.533], [5.832, 9.002, 23.222], [5.826, 2.5, 21.642], [4.053, 5.52, 17.749], [7.578, 4.901, 23.659], [9.32, 2.589, 19.51], [5.295, 7.189, 14.311], [0.573, 2.454, 23.6], [9.327, 3.751, 23.234], [5.617, 7.819, 19.416], [5.831, 5.221, 21.84], [4.155, 1.75, 19.905], [7.58, 6.34, 22.13], [4.05, 6.483, 20.027], [4.033, 7.618, 17.899], [2.333, 8.998, 23.222], [0.584, 6.334, 22.127], [7.621, 0.025, 17.509], [6.1, 2.96, 14.358], [2.339, 7.746, 21.638], [7.572, 2.458, 23.602], [4.087, 7.707, 23.595], [9.331, 5.224, 21.847], [2.44, 7.759, 19.42], [4.079, 1.088, 22.122], [0.555, 5.09, 18.179], [5.806, 1.732, 17.664], [0.794, 8.952, 19.594], [7.27, 4.096, 16.509], [0.588, 7.705, 23.594], [6.189, 6.694, 17.7], [2.331, 5.218, 21.837], [9.33, 9.003, 23.227], [6.09, 9.627, 18.675], [3.929, 5.024, 15.885], [0.581, 10.145, 23.653], [7.568, 5.212, 18.163], [4.248, 0.198, 18.233], [5.489, 4.363, 18.591], [2.328, 10.47, 21.834], [0.579, 1.086, 22.127], [2.329, 3.75, 23.23], [9.345, 6.401, 18.048], [5.832, 7.749, 21.638], [3.446, 3.23, 13.899], [3.47, 2.602, 12.268], [3.739, 9.294, 19.664], [7.37, 6.582, 12.029], [2.297, 1.05, 18.151], [1.501, 7.764, 16.089], [5.4, 8.29, 16.182], [4.958, 4.915, 13.851], [7.137, 4.9, 12.987], [0.53, 2.539, 14.156], [6.481, 2.574, 16.095], [4.394, 10.106, 16.466], [0.684, 5.446, 12.911], [0.962, 9.251, 16.778], [7.803, 1.453, 16.043], [0.785, 4.175, 16.395], [3.006, 7.962, 15.226], [1.983, 4.475, 14.658], [1.786, 6.689, 17.571], [9.508, 2.872, 16.065]]}, "structure_after_r2SCAN": {"cell_angstrom": [10.5, 10.5, 29.0], "elements": "O O O O O O Si O O O O Si O Si O O O O O O Si Si O O O Si O O Si Si O O Si O O O Si Si O O O Si O Si O Si O O O O O Si Si Si O O Si Si O Si O Si O Si O O O Si O O O Si O O O Hf O O O Hf Hf Hf O O O Hf Hf O O O O O O O O O O O Hf O O Hf O Hf O Hf O O Hf Hf O O Hf O O Hf Hf Hf O O O O O Hf Hf Hf O O O O O O Hf O O O Hf Hf O O Hf Hf O O O Al O Al O Al Lu Lu O O Al O O O O O O Lu O Lu", "tags": "10001101011011010100010001101011110100110100101110011000110110110010001012112222121121221212222111111221211221212112211222212111121221121112221211111111111111111111", "positions_angstrom": [[8.757, 3.04, 13.84], [0.661, 9.747, 8.316], [6.392, 0.08, 6.052], [7.056, 6.276, 7.941], [9.402, 1.12, 12.144], [6.511, 4.487, 9.763], [3.548, 4.322, 8.563], [3.564, 0.794, 11.804], [1.014, 5.761, 5.693], [2.428, 8.877, 10.602], [3.221, 6.024, 13.269], [2.032, 4.522, 5.992], [5.642, 6.209, 11.581], [6.669, 9.245, 10.13], [0.21, 8.219, 6.198], [8.715, 2.037, 9.595], [8.786, 9.761, 7.041], [3.916, 5.308, 9.772], [6.623, 9.384, 8.466], [3.448, 2.837, 9.21], [7.683, 5.137, 8.872], [3.794, 7.456, 13.752], [4.848, 4.446, 7.594], [6.923, 8.059, 6.116], [3.56, 4.6, 5.34], [10.273, 6.313, 9.662], [4.841, 3.709, 11.69], [0.083, 6.417, 8.105], [1.661, 10.026, 9.538], [8.781, 2.547, 8.066], [7.333, 7.974, 10.824], [2.13, 3.483, 11.698], [3.858, 9.74, 11.518], [3.755, 8.746, 12.748], [0.452, 0.403, 5.938], [10.076, 3.478, 11.674], [10.4, 6.648, 6.495], [6.131, 1.59, 6.619], [0.852, 5.283, 10.24], [0.396, 6.882, 14.969], [1.228, 3.154, 5.543], [0.878, 4.425, 11.599], [7.602, 1.926, 7.178], [0.953, 1.858, 6.504], [0.005, 7.758, 10.335], [5.069, 4.354, 5.987], [8.75, 5.8, 9.943], [5.1, 9.448, 10.564], [7.251, 2.439, 11.791], [2.431, 1.623, 7.114], [10.278, 2.245, 7.558], [9.992, 2.426, 12.922], [8.228, 1.397, 11.021], [3.51, 1.493, 8.306], [5.62, 2.829, 5.667], [5.017, 1.381, 7.772], [10.418, 6.863, 13.44], [7.318, 3.335, 13.14], [8.871, 6.285, 6.008], [5.226, 4.939, 10.71], [0.598, 10.264, 10.772], [7.275, 6.494, 6.35], [8.917, 6.922, 12.898], [0.82, 8.72, 11.325], [2.263, 4.556, 7.604], [8.531, 4.134, 7.934], [7.463, 0.052, 10.663], [10.399, 9.663, 6.871], [6.222, 5.468, 5.595], [3.064, 0.186, 9.115], [0.74, 8.198, 12.802], [7.186, 9.444, 6.93], [0.653, 1.272, 19.839], [4.22, 10.158, 23.46], [9.199, 9.458, 18.358], [9.626, 7.768, 19.336], [9.456, 2.511, 21.459], [7.716, 7.718, 23.415], [7.722, 10.16, 23.463], [5.967, 3.759, 23.043], [6.155, 2.705, 19.382], [7.719, 1.1, 21.938], [7.43, 9.165, 16.054], [7.734, 1.36, 19.676], [4.218, 2.465, 23.41], [0.644, 10.438, 18.058], [4.222, 6.345, 21.937], [9.469, 10.481, 21.649], [0.659, 3.747, 19.57], [4.217, 4.908, 23.468], [0.781, 6.495, 19.808], [2.462, 2.505, 21.458], [0.722, 4.905, 23.473], [9.464, 7.759, 21.457], [5.971, 10.482, 21.646], [9.794, 1.402, 17.592], [7.806, 3.93, 19.62], [9.434, 3.957, 17.801], [2.337, 2.559, 19.367], [7.67, 6.9, 19.743], [2.79, 4.27, 18.391], [5.972, 9.01, 23.035], [5.965, 2.508, 21.455], [4.198, 5.536, 17.622], [7.717, 4.91, 23.472], [9.456, 2.596, 19.339], [5.367, 7.172, 14.157], [0.712, 2.463, 23.413], [9.466, 3.76, 23.047], [5.746, 7.854, 19.245], [5.971, 5.229, 21.653], [4.291, 1.751, 19.731], [7.719, 6.348, 21.943], [4.192, 6.494, 19.838], [4.155, 7.651, 17.721], [2.473, 9.007, 23.036], [0.723, 6.342, 21.94], [7.769, -0.007, 17.324], [6.201, 2.953, 14.261], [2.478, 7.754, 21.451], [7.712, 2.467, 23.416], [4.226, 7.716, 23.408], [9.47, 5.233, 21.661], [2.58, 7.79, 19.259], [4.219, 1.096, 21.935], [0.69, 5.103, 18.034], [5.898, 1.761, 17.499], [0.944, 8.976, 19.395], [7.384, 4.089, 16.38], [0.728, 7.713, 23.407], [6.294, 6.699, 17.535], [2.471, 5.227, 21.65], [9.47, 9.012, 23.041], [6.232, 9.641, 18.471], [4.022, 5.025, 15.766], [0.72, 10.154, 23.466], [7.7, 5.229, 18.021], [4.385, 0.223, 18.038], [5.626, 4.383, 18.453], [2.467, 10.479, 21.647], [0.718, 1.095, 21.94], [2.468, 3.759, 23.043], [9.48, 6.42, 17.878], [5.972, 7.758, 21.451], [3.578, 3.136, 13.877], [3.539, 2.571, 12.237], [3.912, 9.305, 19.494], [7.379, 6.606, 12.012], [2.442, 1.064, 17.972], [1.576, 7.771, 15.973], [5.53, 8.294, 16.02], [5.039, 4.885, 13.791], [7.203, 4.92, 12.904], [0.611, 2.482, 14.054], [6.598, 2.567, 15.974], [4.547, 10.127, 16.274], [0.657, 5.454, 12.884], [1.086, 9.307, 16.574], [7.918, 1.446, 15.892], [0.928, 4.151, 16.269], [3.077, 7.918, 15.107], [2.08, 4.389, 14.523], [1.894, 6.727, 17.44], [9.624, 2.878, 15.937]]}, "run_times": ["melt and quench of 2 cells with the learned potential PET-MAD, 64 runs (164 atoms): 1,995 to 9,779 s each on 4 vCPUs (AMD EPYC, Intel Xeon).", "r²SCAN relaxation, 128 runs (164 atoms): 112 to 1,323 s each on 16 vCPUs (AMD EPYC, Intel Xeon).", "HSE06 single point, 4 runs (164 atoms): 465 to 847 s each on 16 vCPUs (AMD EPYC, Intel Xeon)."]}